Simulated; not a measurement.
{"formula": "Mg2Ni(SeO3)2Cl2", "space_group": "C2/m", "property": "Bader charges", "method": {"name": "r²SCAN+U (U = 2.4 eV on Ni), with Bader's analysis of the density", "program": "our DFT code", "known_error": "In our tests on over 100 crystals, our DFT code's and VASP's mean charges of an element differed by 0.01 e in the median, and by about 0.3 e at most, in perchlorates, where our DFT code's match a calculation with all the electrons."}, "notes": ["Sites are numbered by element in the order of the structure's list, and are given only where an element's atoms differ by 0.05 e or more.", "A Bader charge is not an oxidation state: in a salt it's usually smaller, and in an alloy it also counts how the atoms share the space.", "Our own script averages the atoms' charges, and gives any maximum of the density on a bond between two like atoms of a non-metal or metalloid to those atoms.", "The remaining notes are on the crystal's structure and ground state.", "In our tests on oxides of divalent Mn or Ni, the gap in r²SCAN with a U was mostly too narrow, by up to 1.8 eV.", "r²SCAN+U can choose the wrong magnetic order, or give one to a crystal that really has none."], "caution": "The crystal's structure or ground state is in some doubt; see the notes after the results.", "structure": {"cell": {"a": 9.324, "b": 6.471, "c": 7.181, "beta": 117.22}, "sites": [["Mg", "4i", 0.4671, 0, 0.2018], ["Ni", "2a", 0, 0, 0], ["Se", "4i", 0.1437, 0, 0.7279], ["Cl", "4i", 0.2906, 0, 0.3746], ["O", "4i", 0.3459, 0, 0.8759], ["O", "8j", 0.076, 0.1879, 0.8382]], "relaxed_in": "r²SCAN+U (U = 2.4 eV on Ni)", "starting_structure": "a calculated one from the Open Quantum Materials Database"}, "values": {"mean_charges_e": {"Mg": 1.77, "Ni": 1.34, "Se": 2.08, "Cl": -0.82, "O": -1.24}, "charges_of_unlike_sites_e": {"O1": -1.27, "O2": -1.22}, "mean_basin_volumes_Å3": {"Mg": 5.2, "Ni": 10.6, "Se": 14.3, "Cl": 29.5, "O": 14.0}}, "ground_state": {"method": "r²SCAN+U", "program": "our DFT code", "energy_above_hull_meV_per_atom": 59, "magnetic_order": "antiferromagnetic", "kind_of_order_is_decided_in_this_method": false}, "notes_on_the_results": {"notes": ["The remaining notes are on the crystal's structure and ground state.", "The magnetic order is undecided, since the lowest states are too close to rank with confidence.", "The gap depends on the order: in r²SCAN+U and on the same k-points, another state, with a net moment of 2.0 μB per formula unit, has a gap that is 0.13 eV narrower."]}, "run_times": {"this_property": ["Our DFT code, r²SCAN+U single point with Bader charges (26 atoms, 120 k-points, spin-polarised): 53 s on 16 vCPUs (Intel Xeon)."]}}